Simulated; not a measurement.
{"material": "amorphous Sc₀.₇Al₀.₃O₁.₅ on Si", "family": "amorphous insulators on silicon, germanium and other cubic channels", "design": {"channel": "Si", "host": "Sc", "guest": "Al", "share": 0.3, "nitrogen": 0}, "what": "one cell of amorphous Sc₀.₇Al₀.₃O₁.₅", "formula": "Al13Sc31O66", "method": "Quenched from the melt with the learned potential PET-MAD, which also gave the vibrations, and relaxed with its cell in r²SCAN (our DFT code). The gap with vibrations is from one snapshot, so its difference from the gap at rest is noisy. A gap is at Γ. It passes over one filled level for every 20 anions, and up to as many empty ones that are spread over fewer than ten atoms. Our DFT code is version 0.2.0, and VASP is version 6.6.1, in our patched build r10. PET-MAD gives forces in two ways, as the gradient of its energy and by a quicker direct prediction, which needn't agree with it. This cell was quenched with the gradient, and the glasses in the method's own check against measurements with the direct forces. The optical permittivity is from r²SCAN in VASP.", "check_against_measurements": {"summary": "This method failed its check, against internal photoemission from one group on 12 channels and photoemission from seven groups on silicon. Between channels, a change in the insulator's conduction edge over the channel's valence edge was 0.68 eV off (root mean square), where 0.5 was allowed and predicting no change gives 0.70. A change of insulator was 0.69 eV off for electrons, against 0.64, and 0.87 for holes, against 0.92. Without silica, both were about twice as far off as predicting no change. Against internal photoemission, the conduction edges of insulators other than silica lay 0.5 eV too low on silicon, on average, and 0.5 eV too high on germanium. Barriers for holes were 0.7 eV too high on average, and Al₂O₃'s and HfO₂'s on silicon 0.9 to 2.3 eV too high. Nine of the alloy channels weren't compared, SiGe among them. The channel's gap, which the barrier for electrons subtracts, is unchecked, as are the density, the permittivity and the bonds.", "properties": {}}, "caveats": ["By our own rule, a cell is partly crystallised if its cations' strongest Bragg peak is over half a perfect crystal's. Glassy ones have 0.15 to 0.4 of it, and some lie between.", "The hybrid's gaps of these glasses can miss those of real films by about 2 eV either way. Silica's is 9.9 eV against a measured 8.9 (Afanas'ev and Stesmans, 2000)."], "quench_ps": 13.8, "partly_crystallised": false, "density_g_cm3": 3.38, "optical_permittivity_zz": 3.64, "gap_ev": {"r2scan": 4.314, "hse06": 5.413, "dielectric_dependent_pbe0": 6.392, "dielectric_dependent_pbe0_with_vibrations": 5.718}, "cations": {"Al": {"anions_around": 4.385, "median_bond_angstrom": 1.784}, "Sc": {"anions_around": 5.613, "median_bond_angstrom": 2.085}}, "largest_force_left_ev_angstrom": 0.033, "structure_from_learned_potential": {"lattice_angstrom": [[11.156, 0.0, 0.0], [0.0, 11.156, 0.0], [0.0, 0.0, 11.156]], "sites_fractional": [["O", 0.8384, 0.7386, 0.3273], ["O", 0.2325, 0.2157, 0.3707], ["O", 0.9359, 0.8374, 0.7013], ["Sc", 0.0825, 0.5357, 0.5781], ["O", 0.171, 0.6781, 0.9603], ["Al", 0.9859, 0.7896, 0.3442], ["O", 0.9049, 0.8831, 0.1088], ["O", 0.0395, 0.6714, 0.4426], ["O", 0.3973, 0.6188, 0.0662], ["Sc", 0.828, 0.3186, 0.4385], ["O", 0.7119, 0.4666, 0.4751], ["Al", 0.6419, 0.2829, 0.1459], ["O", 0.3088, 0.2586, 0.1601], ["O", 0.308, 0.0706, 0.0228], ["Sc", 0.536, 0.0126, 0.7887], ["O", 0.3847, 0.2778, 0.8515], ["Al", 0.3925, 0.2162, 0.2959], ["Sc", 0.7991, 0.0393, 0.0595], ["Sc", 0.8482, 0.5985, 0.439], ["Sc", 0.6211, 0.0636, 0.3388], ["Sc", 0.2944, 0.9365, 0.6033], ["O", 0.9713, 0.1074, 0.043], ["O", 0.5846, 0.6759, 0.6904], ["Sc", 0.1922, 0.3384, 0.8217], ["O", 0.7669, 0.2157, 0.0841], ["O", 0.1417, 0.1883, 0.8932], ["O", 0.5379, 0.4337, 0.7388], ["O", 0.8118, 0.2854, 0.6126], ["O", 0.932, 0.0746, 0.6693], ["O", 0.694, 0.3875, 0.2507], ["O", 0.4266, 0.3521, 0.3748], ["Sc", 0.463, 0.4698, 0.9104], ["O", 0.3498, 0.6891, 0.3185], ["O", 0.5383, 0.1816, 0.2139], ["O", 0.7625, 0.6801, 0.563], ["O", 0.604, 0.5809, 0.9401], ["Sc", 0.7061, 0.8173, 0.2307], ["Sc", 0.5019, 0.9212, 0.0346], ["Sc", 0.4058, 0.6466, 0.6421], ["O", 0.5804, 0.1513, 0.681], ["Sc", 0.9532, 0.0689, 0.2958], ["O", 0.168, 0.5218, 0.1693], ["O", 0.9735, 0.9317, 0.4118], ["O", 0.9743, 0.2039, 0.4088], ["O", 0.4965, 0.8308, 0.1977], ["Sc", 0.6825, 0.5306, 0.0948], ["O", 0.4017, 0.0609, 0.3536], ["Sc", 0.751, 0.1204, 0.62], ["Sc", 0.4172, 0.857, 0.3714], ["O", 0.0468, 0.4431, 0.9357], ["O", 0.9481, 0.4509, 0.4724], ["O", 0.1134, 0.9325, 0.9058], ["O", 0.0905, 0.763, 0.2286], ["Sc", 0.1821, 0.63, 0.3145], ["Al", 0.328, 0.6998, 0.9528], ["O", 0.2779, 0.4547, 0.933], ["Sc", 0.1822, 0.3581, 0.2501], ["Sc", 0.92, 0.3071, 0.0241], ["Al", 0.4506, 0.676, 0.1978], ["O", 0.3328, 0.8518, 0.9817], ["O", 0.5462, 0.3603, 0.0429], ["O", 0.5415, 0.0811, 0.9545], ["Sc", 0.1484, 0.1453, 0.0852], ["Sc", 0.0706, 0.7614, 0.7941], ["O", 0.8249, 0.4776, 0.7466], ["Sc", 0.0226, 0.9481, 0.5857], ["O", 0.6092, 0.8869, 0.3985], ["O", 0.2596, 0.5535, 0.6043], ["O", 0.437, 0.8177, 0.561], ["Sc", 0.9846, 0.0891, 0.8546], ["Al", 0.8093, 0.792, 0.0053], ["O", 0.1972, 0.4591, 0.4079], ["O", 0.3516, 0.0031, 0.7674], ["Al", 0.9075, 0.3425, 0.7212], ["O", 0.4712, 0.5289, 0.515], ["O", 0.4052, 0.6489, 0.8263], ["O", 0.6821, 0.8939, 0.0615], ["Sc", 0.4252, 0.2097, 0.0142], ["Al", 0.8035, 0.8752, 0.7728], ["Sc", 0.1293, 0.2448, 0.5205], ["Al", 0.1616, 0.5247, 0.0111], ["Al", 0.5884, 0.7068, 0.8469], ["Al", 0.2279, 0.05, 0.3724], ["O", 0.1657, 0.8455, 0.6641], ["O", 0.9524, 0.729, 0.9469], ["O", 0.5784, 0.6018, 0.2487], ["Sc", 0.6775, 0.5208, 0.6492], ["Al", 0.3335, 0.4386, 0.4977], ["O", 0.5377, 0.8539, 0.8718], ["O", 0.0556, 0.2906, 0.1532], ["Sc", 0.635, 0.8028, 0.5623], ["O", 0.757, 0.6867, 0.1105], ["O", 0.0638, 0.3509, 0.6709], ["O", 0.8279, 0.4623, 0.0187], ["O", 0.6919, 0.935, 0.6739], ["Al", 0.2682, 0.9752, 0.9031], ["Sc", 0.5691, 0.4673, 0.3662], ["O", 0.9028, 0.2523, 0.8498], ["O", 0.0343, 0.6016, 0.7362], ["O", 0.8308, 0.9817, 0.8853], ["Sc", 0.0641, 0.8237, 0.06], ["O", 0.7695, 0.0171, 0.2502], ["O", 0.1277, 0.0433, 0.2424], ["Sc", 0.4595, 0.2837, 0.6934], ["Sc", 0.9087, 0.5569, 0.8842], ["O", 0.254, 0.8997, 0.4212], ["O", 0.304, 0.3132, 0.6], ["O", 0.1703, 0.0703, 0.5408], ["O", 0.7124, 0.1582, 0.4495], ["O", 0.748, 0.7511, 0.8568]]}, "structure_after_r2scan": {"lattice_angstrom": [[10.977, 0.047, -0.056], [0.047, 11.417, 0.14], [-0.056, 0.14, 10.981]], "sites_fractional": [["O", 0.8416, 0.7475, 0.3302], ["O", 0.2307, 0.216, 0.3771], ["O", 0.9334, 0.8469, 0.7005], ["Sc", 0.08, 0.5303, 0.5757], ["O", 0.1687, 0.6748, 0.9531], ["Al", 0.9923, 0.7931, 0.3469], ["O", 0.902, 0.8831, 0.0985], ["O", 0.0426, 0.6692, 0.4414], ["O", 0.3961, 0.6186, 0.0654], ["Sc", 0.8252, 0.3236, 0.4293], ["O", 0.7126, 0.4707, 0.479], ["Al", 0.6472, 0.2852, 0.154], ["O", 0.308, 0.2567, 0.1616], ["O", 0.3148, 0.0666, 0.0245], ["Sc", 0.5432, 0.0156, 0.7923], ["O", 0.3911, 0.2766, 0.8599], ["Al", 0.3915, 0.2163, 0.3033], ["Sc", 0.7895, 0.0414, 0.0498], ["Sc", 0.8465, 0.6003, 0.4331], ["Sc", 0.6202, 0.0638, 0.3422], ["Sc", 0.3008, 0.9327, 0.6049], ["O", 0.97, 0.1045, 0.0462], ["O", 0.583, 0.6768, 0.6879], ["Sc", 0.2012, 0.337, 0.8131], ["O", 0.7668, 0.2157, 0.0859], ["O", 0.1441, 0.19, 0.8912], ["O", 0.5367, 0.4368, 0.7432], ["O", 0.8122, 0.2879, 0.6089], ["O", 0.949, 0.0852, 0.6624], ["O", 0.7041, 0.3745, 0.2681], ["O", 0.4268, 0.3432, 0.3879], ["Sc", 0.4655, 0.4711, 0.9139], ["O", 0.3472, 0.6871, 0.3195], ["O", 0.5383, 0.1857, 0.2163], ["O", 0.7641, 0.678, 0.5618], ["O", 0.6078, 0.5842, 0.9369], ["Sc", 0.7101, 0.8289, 0.2328], ["Sc", 0.4958, 0.9187, 0.0361], ["Sc", 0.4022, 0.6439, 0.6389], ["O", 0.5867, 0.1556, 0.6881], ["Sc", 0.9525, 0.0734, 0.2882], ["O", 0.1651, 0.5168, 0.164], ["O", 0.9775, 0.934, 0.4081], ["O", 0.9741, 0.2048, 0.4048], ["O", 0.4992, 0.8204, 0.1968], ["Sc", 0.6823, 0.5334, 0.0966], ["O", 0.4033, 0.0626, 0.3574], ["Sc", 0.7585, 0.1257, 0.624], ["Sc", 0.4138, 0.851, 0.3686], ["O", 0.0456, 0.4418, 0.9291], ["O", 0.9483, 0.4522, 0.4597], ["O", 0.1098, 0.9375, 0.9019], ["O", 0.0926, 0.7645, 0.2264], ["Sc", 0.1794, 0.6236, 0.3085], ["Al", 0.326, 0.7027, 0.9514], ["O", 0.2795, 0.4565, 0.9236], ["Sc", 0.179, 0.356, 0.2515], ["Sc", 0.918, 0.3071, 0.023], ["Al", 0.4507, 0.6706, 0.1995], ["O", 0.3237, 0.85, 0.9843], ["O", 0.5505, 0.3666, 0.0512], ["O", 0.5512, 0.0777, 0.9627], ["Sc", 0.1514, 0.1468, 0.0845], ["Sc", 0.0676, 0.7569, 0.7893], ["O", 0.823, 0.4745, 0.748], ["Sc", 0.0275, 0.9503, 0.5844], ["O", 0.6088, 0.8875, 0.3947], ["O", 0.2579, 0.5439, 0.6126], ["O", 0.4371, 0.8123, 0.5564], ["Sc", 0.9868, 0.0923, 0.8533], ["Al", 0.8053, 0.7865, 0.0079], ["O", 0.1992, 0.4597, 0.4073], ["O", 0.355, 0.0057, 0.7677], ["Al", 0.9051, 0.3434, 0.7215], ["O", 0.4687, 0.5241, 0.5167], ["O", 0.4056, 0.6566, 0.8248], ["O", 0.6805, 0.8931, 0.0579], ["Sc", 0.4336, 0.2049, 0.023], ["Al", 0.7997, 0.8821, 0.7724], ["Sc", 0.1184, 0.2341, 0.5262], ["Al", 0.1618, 0.5224, 0.0029], ["Al", 0.5818, 0.7109, 0.8448], ["Al", 0.2301, 0.0521, 0.376], ["O", 0.1704, 0.8418, 0.6646], ["O", 0.9489, 0.7242, 0.9472], ["O", 0.5732, 0.5849, 0.2493], ["Sc", 0.6756, 0.5249, 0.6496], ["Al", 0.3308, 0.4338, 0.5058], ["O", 0.5313, 0.8553, 0.8718], ["O", 0.0544, 0.2872, 0.1517], ["Sc", 0.6377, 0.8027, 0.5606], ["O", 0.7518, 0.6874, 0.1183], ["O", 0.0611, 0.3521, 0.6684], ["O", 0.8297, 0.4629, 0.0253], ["O", 0.6874, 0.9374, 0.6669], ["Al", 0.2668, 0.977, 0.9027], ["Sc", 0.5667, 0.4582, 0.3726], ["O", 0.8985, 0.2505, 0.8491], ["O", 0.0256, 0.6054, 0.7293], ["O", 0.8183, 0.001, 0.8688], ["Sc", 0.0636, 0.8223, 0.0545], ["O", 0.7668, 0.0159, 0.2458], ["O", 0.1303, 0.0485, 0.2441], ["Sc", 0.4663, 0.286, 0.7003], ["Sc", 0.9071, 0.5559, 0.8832], ["O", 0.2535, 0.9017, 0.4193], ["O", 0.3013, 0.3126, 0.6152], ["O", 0.1767, 0.0658, 0.5425], ["O", 0.7165, 0.1548, 0.4499], ["O", 0.7432, 0.7605, 0.8559]]}, "run_times": ["r²SCAN and HSE06 on the channel's crystal in our DFT code (8 atoms): 26 s on 16 vCPUs (Intel Xeon).", "melt and quench of the insulator on the channel with PET-MAD, 10 runs (229 atoms): 664 to 1,598 s each on 16 vCPUs (AMD EPYC, Intel Xeon).", "r²SCAN relaxation of the stack in our DFT code, 10 runs (229 atoms): 107 to 351 s each on 16 vCPUs (AMD EPYC, Intel Xeon).", "melt, quench and vibrations of the glass with PET-MAD, on its energy's gradient, 6 runs (110 atoms): 1,768 to 1,846 s each on 4 vCPUs (Intel Xeon).", "r²SCAN relaxation of the glass in our DFT code, 6 runs (110 atoms): 106 to 324 s each on 16 vCPUs (AMD EPYC, Intel Xeon).", "levels of the glass in our DFT code, once with HSE06 and twice with dielectric-dependent PBE0, 6 runs (110 atoms): 231 to 377 s each on 16 vCPUs (AMD EPYC, Intel Xeon)."]}